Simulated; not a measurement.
{"formula": "La2Ru2Ga3", "space_group": "P-1", "property": "plasma frequency and Fermi velocity", "method": {"name": "r²SCAN", "program": "The DFT code and BoltzTraP2 26.3.1", "known_error": "In our tests on 28 metals, its plasma frequencies missed the measured ones by 13% in the median and were mostly too high, most of all in the magnets Fe and FeSn, at 1.7 and 2.6 times the measured."}, "notes": ["BoltzTraP2 interpolated the bands from 2058 irreducible k-points. The sums over the Fermi surface are at 300 K, without spin–orbit coupling. The plasma frequency is Drude's, unscreened. All electrons are taken to have one mean free path λ, which isn't calculated. Correlations that make electrons heavier are left out."], "structure": {"cell": {"a": 4.103, "b": 5.433, "c": 7.297, "alpha": 70.64, "beta": 75.35, "gamma": 70.74}, "sites": [["La", "2i", 0.3825, 0.5262, 0.7592], ["Ru", "2i", 0.3975, 0.0326, 0.2073], ["Ga", "1a", 0, 0, 0], ["Ga", "2i", 0.1333, 0.1508, 0.5591]], "relaxed_in": "r²SCAN", "starting_structure": "a calculated one from the Alexandria database"}, "values": {"plasma_frequency_eV": 3.09, "rms_fermi_velocity_1e5_m_per_s": 3.94, "resistivity_times_mean_free_path_1e-16_ohm_m2": 22.5, "lowest_plasma_frequency_eV": 2.6, "highest_plasma_frequency_eV": 3.56, "resistivity_times_mean_free_path_along_best_axis_1e-16_ohm_m2": 18.0, "resistivity_times_mean_free_path_along_worst_axis_1e-16_ohm_m2": 28.3}, "ground_state": {"method": "r²SCAN", "program": "dft", "energy_above_hull_meV_per_atom": 50, "magnetic_order": "none"}, "notes_on_the_results": {"notes": ["The plasma frequency is 3.56 eV at 10° from a, 3.04 at 21° from [1−10] and 2.60 at 11° from the normal to the ab plane, with a root mean square of 3.09. On their own k-mesh, these sums have 0.48 states per eV and atom at the Fermi level.", "The resistivity times λ is 18.0 × 10⁻¹⁶ Ω m² at 12° from a, 23.4 at 21° from [1−10] and 28.3 at 17° from the normal to the ab plane, with a harmonic mean of 22.5."]}, "run_times": {"this_property": ["r²SCAN single point with band energies, 5 runs (7 atoms, 336 k-points): from 17 s (bands at 266 k-points) to 69 s (bands at 320 k-points) on 16 vCPUs (AMD EPYC), summing to 2.6 min.", "BoltzTraP2, band interpolation and Boltzmann transport, 3 runs (7 atoms, 3 bands): from 3 s (266 irreducible k-points) to 14 s (2,058 irreducible k-points) on 4 vCPUs (Intel Xeon), summing to 20 s.", "Together these used 43 vCPU-minutes."]}}